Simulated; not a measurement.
{"formula": "LaPd2Ag", "space_group": "R-3m", "property": "Bader charges", "method": {"name": "r²SCAN, with Bader's analysis of the density", "program": "our DFT code", "known_error": "In our tests on over 100 crystals, our DFT code's and VASP's mean charges of an element differed by 0.01 e in the median, and by about 0.3 e at most, in perchlorates, where our DFT code's match a calculation with all the electrons."}, "notes": ["A Bader charge is not an oxidation state: in a salt it's usually smaller, and in an alloy it also counts how the atoms share the space.", "Our own script averages the atoms' charges, and gives any maximum of the density on a bond between two like atoms of a non-metal or metalloid to those atoms.", "Electrons between the atoms, as in an electride, count as an atom's unless the density has a maximum there."], "structure": {"cell": {"a": 4.612, "c": 13.927}, "sites": [["La", "3a", 0, 0, 0], ["Pd", "6c", 0, 0, 0.2107], ["Ag", "3b", 0, 0, 0.5]], "relaxed_in": "r²SCAN", "starting_structure": "a calculated one from the Alexandria database"}, "values": {"mean_charges_e": {"La": 1.61, "Pd": -0.68, "Ag": -0.25}, "mean_basin_volumes_Å3": {"La": 21.8, "Pd": 21.7, "Ag": 20.4}}, "ground_state": {"method": "r²SCAN", "program": "our DFT code", "energy_above_hull_meV_per_atom": 74, "magnetic_order": "none"}, "run_times": {"this_property": ["Our DFT code, r²SCAN single point with Bader charges (4 atoms, 2,700 k-points): 36 s on 4 vCPUs (Intel Xeon)."]}}